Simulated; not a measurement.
{"formula": "SrMg2In2", "space_group": "P4/nmm", "property": "relaxed structure and formation energy", "method": {"name": "r²SCAN", "program": "dft", "known_error": "On alloys and other crystals with few anions or none in our tests, it missed measured formation enthalpies by 0.05 eV per atom and volumes by 1.5% on average. Its competing phases and elements may have used any of our builds. Put on one zero, their energies agreed within 0.13 meV per atom in nine of ten, but about one magnetic run in fifty ended in another state."}, "notes": ["A learned potential took the relaxation's first steps, and DFT finished it. No distortion of lower symmetry was looked for, except any that an order of spins or orbitals brings, so the crystal may be unstable against one.", "The hull is built from a list of measured and predicted phases of these elements, in the same method. Most of those were relaxed by a learned potential and then loosely by DFT, which in a few left the potential's cell as it was.", "The states at the Fermi level are averaged over about 0.1 eV.", "A label such as Mg1 counts that element's sites, in the structure's order.", "The formation energy is relative to fcc Sr (ferromagnetic in r²SCAN, unlike the real metal; the moments lower that metal by about 8 meV per Sr atom), hcp Mg and tetragonal In."], "structure": {"origin_choice": 2, "cell": {"a": 4.7, "c": 12.707}, "sites": [["Sr", "2c", 0.25, 0.25, 0.2497], ["Mg", "2a", 0.75, 0.25, 0], ["Mg", "2c", 0.25, 0.25, 0.6384], ["In", "2b", 0.75, 0.25, 0.5], ["In", "2c", 0.25, 0.25, 0.8602]], "relaxed_in": "r²SCAN", "before_relaxation": {"source": "a calculated one from the Alexandria database", "space_group": "P4/nmm", "origin_choice": 2, "cell": {"a": 4.787, "c": 12.5}, "sites": [["Sr", "2c", 0.25, 0.25, 0.2497], ["Mg", "2a", 0.75, 0.25, 0], ["Mg", "2c", 0.25, 0.25, 0.6371], ["In", "2b", 0.75, 0.25, 0.5], ["In", "2c", 0.25, 0.25, 0.8622]]}}, "values": {"formation_energy_eV_per_atom": -0.335, "energy_above_hull_meV_per_atom": 46, "cohesive_energy_eV_per_atom": 2.34, "band_gap_eV": 0.0, "states_at_fermi_level_per_eV_per_atom": 0.53, "unenhanced_sommerfeld_coefficient_mJ_per_K2_per_mol_of_atoms": 1.24, "density_g_per_cm3": 4.33, "volume_Å3_per_atom": 28.07, "magnetic_order": "none", "dimensions_of_bonding": 3, "is_polar": false, "nearest_neighbours_Å": {"Mg–In": 2.82, "Sr–In": 3.6}, "neighbours": {"Sr": "8 In (4 at 3.60 and 4 at 3.95 Å) and 8 Mg (4 at 3.61 and 4 at 3.95 Å)", "Mg1": "4 In at 2.95 Å, 4 Mg at 3.32 Å and 4 Sr at 3.95 Å [distorted cuboctahedron]", "Mg2": "5 In (1 at 2.82 and 4 at 2.93 Å) and 4 Sr at 3.61 Å", "In1": "4 Mg at 2.93 Å, 4 In at 3.32 Å and 4 Sr at 3.95 Å [distorted cuboctahedron]", "In2": "5 Mg (1 at 2.82 and 4 at 2.95 Å) and 4 Sr at 3.60 Å"}, "lowest_mixture_of_other_formulas": [{"formula": "SrIn2", "space_group": "P6_3/mmc", "share_of_atoms": 0.6, "formation_energy_eV_per_atom": -0.621, "structure_is_from": "the Materials Project"}, {"formula": "Mg", "share_of_atoms": 0.4}], "energy_above_that_mixture_meV_per_atom": 37}, "notes_on_the_results": {"notes": ["The crystal lies 46 meV per atom above another structure of this formula, one from the Materials Project in space group I4/mmm. That structure has a formation energy of −0.382 eV per atom and 28.1 Å³ per atom, and is listed with 5 atoms in its primitive cell. On its own mesh of k-points, that structure's gap is zero in r²SCAN.", "No moments survive from a start with parallel spins."]}, "run_times": {"relaxation_and_ground_state": ["The learned potential PET-MAD, first guess at the structure, which DFT may not use (10 atoms): 11 s on 4 vCPUs (AMD EPYC).", "r²SCAN single point, 4 runs (10 atoms): from 7 s (128 k-points, light settings) to 16 s (128 k-points, spin-polarised, light settings) on 4 vCPUs, summing to 48 s.", "r²SCAN relaxation (10 atoms, 128 k-points, 5 steps): 15 s on 4 vCPUs (AMD EPYC).", "r²SCAN single point with band energies (10 atoms, 243 k-points, bands at 102 k-points): 14 s on 16 vCPUs (AMD EPYC).", "Together these used 8.7 vCPU-minutes."]}}